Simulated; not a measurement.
{"formula": "K3IrO3", "space_group": "P6_3/mmc", "property": "refractive index and optical absorption", "method": {"name": "r²SCAN by independent particles, moved to HSE06's gap, without excitons, local fields, phonons or spin–orbit coupling", "program": "dft", "known_error": "In our tests on 54 crystals with direct gaps over 1.2 eV, it missed the refractive index measured below the gap by 3% on average, while Abbe numbers were about a quarter too high, and absorption near the edge was often only half the measured."}, "notes": ["If p, d or f levels of Ir form a band edge, spin–orbit coupling mixes them, which can brighten a weak or forbidden transition, though not one that parity forbids, and can shrink the spread between polarisations.", "If this gap lies between the filled and the empty d levels of Ir, excitations within that shell can absorb light far below it.", "The onsets share the error of HSE06's gap. We have no test on such crystals, and in our tests on nine compounds of Pd, Pt or Ir without moments, none an oxide, fluoride or chloride, HSE06 missed the measured gap by 0.3 eV on average, either way.", "The remaining notes are on the crystal's structure and ground state.", "In our tests on compounds of Rh, Ir, Pd, Pt or Au with oxygen or a halogen, the gap in r²SCAN was typically 30 to 50% narrower than HSE06's, which may itself be too wide."], "values": {"refractive_index_at_long_wavelengths": 1.78, "electronic_permittivity": 3.18, "refractive_index_at_589_nm": 1.84, "refractive_index_at_589_nm_by_polarisation": {"across c": 1.87, "along c": 1.79}, "birefringence_at_long_wavelengths": 0.081, "birefringence_at_589_nm": 0.073, "abbe_number": null, "onset_of_direct_absorption_at_1_per_μm_eV": 2.57, "onset_above_band_gap_eV": 0.04, "onset_of_direct_absorption_at_10_per_μm_eV": 4.7, "direct_absorption_at_589_nm_per_μm": 0, "efficiency_of_an_ideal_solar_cell_0.5_μm_thick_by_direct_absorption_percent": 7.2}, "structure": {"cell": {"a": 7.99, "c": 5.434}, "sites": [["K", "6h", 0.8182, 0.6364, 0.25], ["Ir", "2c", "1/3", "2/3", 0.25], ["O", "6h", 0.1998, 0.3996, 0.25]], "relaxed_in": "r²SCAN", "starting_structure": "a calculated one from the Alexandria database"}, "ground_state": {"method": "r²SCAN", "program": "dft", "energy_above_hull_meV_per_atom": 101, "magnetic_order": "none"}, "notes_on_the_results": {"notes": ["Every transition is moved up by 1.25 eV, which makes the least direct gap 2.57 eV, as in HSE06. The band gap in HSE06 is 2.52 eV, and without phonons nothing is absorbed between the two.", "The transition across r²SCAN's least direct gap, at K, is weak: its Kane energy 2|p|²/m is 0.03 eV, as a mean over polarisations (0.00 across c and 0.08 along c). No transition at that point up to 3.0 eV higher has a mean Kane energy of 1 eV.", "Some polarisation reaches 1 per μm at 2.57 eV, and at 3.01 eV all of them do, a spread of 0.45 eV. By axis, it is first reached at 3.01 eV across c and 2.57 eV along c. In between, the strongest absorption falls back to 0.66 per μm, at 2.90 eV.", "Up to 10 eV, the mean ε₂, smoothed by 0.1 eV, has 7 peaks, of which the lowest in energy and the most prominent are 0.30 at 3.1 eV, 5.4 at 6.3 eV, 6.0 at 6.9 eV and 6.1 at 8.9 eV.", "The mean index rises by 0.1032 from 656 to 486 nm, for an Abbe number of 8.2, which doesn't count, since the crystal absorbs at or near those wavelengths.", "Sunlight (AM1.5G) offers 5.9 mA/cm² above the band gap of 2.52 eV, of which a film 500 nm thick on a mirror, with no reflection at its front, absorbs 3.5. With only the radiative loss of a perfect absorber with that gap, a film's efficiency would be 7.2%."]}, "run_times": {"this_property": ["HSE06 single point with band energies (14 atoms, 80 k-points, bands at 4 k-points): 30 s on 16 vCPUs (Intel Xeon).", "r²SCAN single point with independent-particle optics (14 atoms, 80 k-points, 129 bands, k·p interpolation between the k-points): 54 s on 4 vCPUs (Intel Xeon).", "r²SCAN single point with independent-particle optics (14 atoms, 80 k-points, 1 k-point for the optics, 31 empty bands): 15 s on 4 vCPUs (Intel Xeon).", "Together these used 13 vCPU-minutes."]}}